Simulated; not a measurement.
{"formula": "AlN", "space_group": "P6_3mc", "property": "a dopant's or impurity's charge states, levels and formation energy", "of": {"defect": "interstitial Au"}, "series": ["Guests between the atoms in AlN (P6_3mc)", "Au between the atoms in different crystals"], "results": {"r²SCAN": {"method": {"name": "r²SCAN supercell at one k-point, searched from several starting structures in PBEsol, with more supplied afterwards, corrected for its size, and set against HSE06's band edges, with the energies of the states that are stable or nearly so from a larger supercell of 156 atoms", "program": "VASP 6.6.1 for the supercells and the alignment of the band edges, and our DFT code for the host's permittivities, gap in HSE06 and competing phases, with our own scripts for the search, the relaxations and the size correction", "known_error": "As it's run here, against 10 measured levels of interstitials (all in Si or Ge), this method was 0.08 eV off on average, or 7% of the gap (18% at worst), where guessing mid-gap is 27% off. Any that it didn't find in the gap (2) count as at its edge. That passed our mark. As it's run here, against 33 measured levels of 4d and 5d metals on a site (21 in Si or Ge), this method was 0.18 eV off on average, or 14% of the gap (35% at worst), and mostly too high, where guessing mid-gap is 26% off. Any that it didn't find in the gap (5) count as at its edge. That passed our mark. The tests of the method as it's run here weren't blind: the calculation, and our rules for which values count, were refined after results on those cases had been seen, though nothing was fitted to them. Formation energies were checked only for 8 interstitial 3d metals in Si, and were 0.43 eV (16%) from measured ones on average, and mostly too low.", "formation_energies": "They are VASP's, all raised by 0.01 eV, which is our DFT code's difference from it on single points at a charge of +1, each with its own elements. That is because VASP's PAW files here are lighter."}, "values": {"host_band_gap_in_HSE06_eV": 5.6, "stable_charges": [2, 1, 0, -1], "transition_levels": [{"charges": "+2/+1", "above_valence_band_eV": 0.45, "below_conduction_band_eV": 5.15}, {"charges": "+1/0", "above_valence_band_eV": 4.23, "below_conduction_band_eV": 1.37}, {"charges": "0/-1", "above_valence_band_eV": 4.27, "below_conduction_band_eV": 1.32}], "formation_energy_with_fermi_level_at_valence_band_top_eV": {"+4": 5.33, "+3": 5.2, "+2": 5.16, "+1": 5.61, "0": 9.84, "-1": 14.11, "-2": 20.16, "-3": 26.25}, "formation_energy_with_fermi_level_in_mid_gap_eV": 8.41, "growth_for_these_energies": {"favours_the_defect": "most", "chemical_potentials_from_elements_at_0_K_eV": {"Au": 0.0}, "in_equilibrium_with": ["elemental Au"]}, "unpaired_electrons": {"+2": 1, "+1": 0, "0": 1, "-1": 0}, "capture_of_a_carrier": {"charge_before": 0, "captures": "hole", "zero_phonon_line_eV": 4.23, "relaxation_energy_eV": 1.18, "mean_phonon_energy_meV": 67, "huang_rhys_factor": null, "classical_barrier_to_nonradiative_capture_eV": 1.97, "emission_peak_if_radiative_eV": 3.05, "emission_width_at_300_K_eV": 0.72}}, "bader_charges": {"method": "Bader's partition of r²SCAN's density in our DFT code, on VASP's structures and spins, in units of e. They are usually much smaller than formal charges.", "by_the_cell's_charge": {"+2": {"guest": 0.04, "nearest_neighbours": [{"element": "Al", "count": 1, "mean_charge": 2.5, "in_the_perfect_crystal": 2.5}, {"element": "N", "count": 3, "mean_charge": -2.1, "in_the_perfect_crystal": -2.5}]}, "+1": {"guest": -0.16, "nearest_neighbours": [{"element": "Al", "count": 2, "mean_charge": 2.49, "in_the_perfect_crystal": 2.5}, {"element": "N", "count": 2, "mean_charge": -2.14, "in_the_perfect_crystal": -2.5}]}, "0": {"guest": -0.74, "nearest_neighbours": [{"element": "Al", "count": 3, "mean_charge": 2.49, "in_the_perfect_crystal": 2.5}, {"element": "N", "count": 2, "mean_charge": -2.27, "in_the_perfect_crystal": -2.5}]}, "−1": {"guest": -1.22, "nearest_neighbours": [{"element": "Al", "count": 3, "mean_charge": 2.49, "in_the_perfect_crystal": 2.5}, {"element": "N", "count": 1, "mean_charge": -2.3, "in_the_perfect_crystal": -2.5}]}}}, "second_code": {"method": "Our DFT code repeated the stable states in r²SCAN as single points on VASP's structures and spins, with its own PAW files and its own energies of the elements. It then searched each for a lower electronic state, with the spin free and the atoms held. The structures, the band edges, any change in a larger supercell and any hydrogen-like estimate are taken from the first calculation, so those aren't checked.", "levels_above_valence_band": {"(+2/+1)": {"VASP_eV": 0.45, "dft_eV": 0.45, "difference_as_percent_of_the_gap": 0.0}, "(+1/0)": {"VASP_eV": 4.23, "dft_eV": 4.24, "difference_as_percent_of_the_gap": 0.2}, "(0/−1)": {"VASP_eV": 4.27, "dft_eV": 4.26, "difference_as_percent_of_the_gap": -0.3}}, "formation_energy_from_the_elements_in_mid_gap": {"VASP_eV": 8.4, "dft_eV": 8.41, "difference_as_percent": 0.1}, "search_by_charge": {"+2": "It found no state more than 0.05 eV lower.", "+1": "It found no state more than 0.05 eV lower.", "0": "It found no state more than 0.05 eV lower.", "−1": "It found no state more than 0.05 eV lower."}}, "g0w0": {"method": "Our DFT code ran G₀W₀ from r²SCAN, without spin–orbit coupling, on the host's own cell, with a k-mesh of 5×5×3, and on the defect's closed shells, with the supercell's 64 sites and one k-point. A closed shell's quasiparticle gives the level with the atoms held, and our own code corrects that for the cell's size, taking its charge as a point. VASP's energy of the relaxation that follows is added where an electron leaves, and subtracted where one arrives. A level that takes several electrons at once is the mean of its steps. These levels weren't converged in the cell's size or checked against measurements, and a d or f level can depend strongly on the functional from which G₀W₀ starts.", "host's_gap_eV": 6.4, "levels": {"(+2/+1)": {"r²SCAN's_level_as_percent_of_HSE06's_gap": 8, "G₀W₀'s_level_above_its_valence_band_eV": 0.25, "as_percent_of_its_gap": 4, "steps": [{"from_charge": 1, "to_charge": 2, "G₀W₀'s_level_with_the_atoms_held_eV": -0.26, "r²SCAN's_relaxation_energy_eV": 0.4, "change_in_a_larger_supercell_eV": 0.11}]}, "(+1/0)": {"r²SCAN's_level_as_percent_of_HSE06's_gap": 76, "G₀W₀'s_level_above_its_valence_band_eV": 4.53, "as_percent_of_its_gap": 71, "steps": [{"from_charge": 1, "to_charge": 0, "G₀W₀'s_level_with_the_atoms_held_eV": 5.86, "r²SCAN's_relaxation_energy_eV": 1.37, "change_in_a_larger_supercell_eV": 0.04}]}, "(0/−1)": {"r²SCAN's_level_as_percent_of_HSE06's_gap": 76, "G₀W₀'s_level_above_its_valence_band_eV": 4.51, "as_percent_of_its_gap": 70, "steps": [{"from_charge": -1, "to_charge": 0, "G₀W₀'s_level_with_the_atoms_held_eV": 3.55, "r²SCAN's_relaxation_energy_eV": 0.88, "change_in_a_larger_supercell_eV": 0.09}]}}}}, "HSE06": {"method": {"name": "HSE06 supercell at one k-point, with the atoms relaxed from where r²SCAN left them after a search in PBEsol, and also from where the other hybrid did, and from the structures that were supplied afterwards, and corrected for its size, with r²SCAN's changes of energy in a larger supercell of 156 atoms", "program": "Our DFT code, after the semilocal runs in VASP 6.6.1, with our own scripts for the search, the relaxations and the size correction", "known_error": "As it's run here, against 9 measured levels of interstitials (all in Si or Ge), this method was 0.13 eV off on average, or 12% of the gap (28% at worst), where guessing mid-gap is 26% off. Any that it didn't find in the gap (2) count as at its edge. That missed our pass mark, since it lacked over a fifth of the levels. It gave no value for 1 more. As it's run here, against 33 measured levels of 4d and 5d metals on a site (21 in Si or Ge), this method was 0.12 eV off on average, or 10% of the gap (32% at worst), and mostly too high, where guessing mid-gap is 26% off. Any that it didn't find in the gap (6) count as at its edge. That passed our mark. The tests of the method as it's run here weren't blind: the calculation, and our rules for which values count, were refined after results on those cases had been seen, though nothing was fitted to them."}, "values": {"host_band_gap_eV": 5.6, "stable_charges": [3, 1, -1], "further_charges_may_be_stable": true, "transition_levels": [{"charges": "+3/+1", "above_valence_band_eV": 0.19, "below_conduction_band_eV": 5.41}, {"charges": "+1/-1", "above_valence_band_eV": 4.26, "below_conduction_band_eV": 1.34}]}}, "DD-RSH-CAM": {"method": {"name": "DD-RSH-CAM supercell at one k-point, with the atoms relaxed from where r²SCAN left them after a search in PBEsol, and from the structures that were supplied afterwards, and corrected for its size, with r²SCAN's changes of energy in a larger supercell of 156 atoms", "program": "Our DFT code, after the semilocal runs in VASP 6.6.1, with our own scripts for the search, the relaxations and the size correction", "known_error": "As it's run here, against 9 measured levels of interstitials (all in Si or Ge), this method was 0.23 eV off on average, or 20% of the gap (54% at worst), and mostly too high, where guessing mid-gap is 26% off. Any that it didn't find in the gap (2) count as at its edge. That missed our pass mark, since it lacked over a fifth of the levels. It gave no value for 1 more. As it's run here, against 31 measured levels of 4d and 5d metals on a site (21 in Si or Ge), this method was 0.17 eV off on average, or 13% of the gap (32% at worst), and mostly too high, where guessing mid-gap is 25% off. Any that it didn't find in the gap (6) count as at its edge. That passed our mark. It gave no value for 2 more. The tests of the method as it's run here weren't blind: the calculation, and our rules for which values count, were refined after results on those cases had been seen, though nothing was fitted to them."}, "values": {"host_band_gap_eV": 6.4, "stable_charges": [4, 3, 2, 1, -1], "further_charges_may_be_stable": true, "transition_levels": [{"charges": "+4/+3", "above_valence_band_eV": 0.13, "below_conduction_band_eV": 6.26}, {"charges": "+3/+2", "above_valence_band_eV": 0.67, "below_conduction_band_eV": 5.73}, {"charges": "+2/+1", "above_valence_band_eV": 0.68, "below_conduction_band_eV": 5.72}, {"charges": "+1/-1", "above_valence_band_eV": 4.95, "below_conduction_band_eV": 1.45}]}}}, "agreement": "The functionals r²SCAN, HSE06 and DD-RSH-CAM agree that this defect can turn positive (a donor level) or negative (an acceptor level), but not on its charges: in r²SCAN it is stable at a charge of +2, +1, 0 and −1; in HSE06 at +3, +1 and −1; in DD-RSH-CAM at +4, +3, +2, +1 and −1. A level counts here however deep it is, and needn't dope the crystal. Further charges may be stable in HSE06 and DD-RSH-CAM. Of the levels that can be compared, (+2/+1) differs most: r²SCAN and DD-RSH-CAM put it 8% and 11% of the way up their gaps, and differ by 3% of the gap. These results aren't independent: they share the structures that were supplied, the hybrids otherwise start from r²SCAN's structures and spins, or from each other's, and try no other charge, and r²SCAN takes HSE06's band edges. At a charge of +3 their spins differ, with a net moment of 2 μB in r²SCAN, 0 μB in HSE06 and 0 μB in DD-RSH-CAM.", "formation_energy_from_the_elements_in_mid_gap": {"about": "The guest comes from its element at 0 K, and any atom that it replaces returns to its own, so no compound limits their chemical potentials. The Fermi level is in the middle of HSE06's gap, and each method has its own lowest charge there. The elements have r²SCAN's structures and magnetic orders in each method, but for weak moments and moves worth under 0.05 eV, and any change that r²SCAN found in a larger supercell is added in each, unless the notes on HSE06 say otherwise. Unless it's noted otherwise, the r²SCAN and rev-vdW-DF2 values are VASP's, shifted by our DFT code's difference from it on single points in r²SCAN. The HSE06 value comes from the same code and supercells as its levels, with no dispersion forces. The rev-vdW-DF2 value comes from single points in VASP on r²SCAN's structures and spins, at each charge within 0.5 eV of the lowest in r²SCAN. HSE06's and rev-vdW-DF2's formation energies haven't been checked against measurements.", "r²SCAN": {"program": "VASP, shifted towards our DFT code", "charge": 1, "energy_eV": 8.41}, "HSE06": {"program": "our DFT code", "charge": 1, "energy_eV": 8.35, "by_charge_with_fermi_level_at_valence_band_top_eV": {"+3": 5.17, "+1": 5.55, "−1": 14.06}}, "rev-vdW-DF2": {"program": "VASP, shifted towards our DFT code", "charge": 1, "energy_eV": 8.37}, "agreement": {"on_the_sign": "they agree", "spread_eV": 0.06, "spread_as_percent_of_the_mean_size": 1}}, "explaining_quantities": {"about": "These are for the first supercell, and the charges that came out stable, except those whose energy is only an estimate. Each functional relaxes from the last one's structure, and stops once it's predicted to gain under 8 meV more (16 in r²SCAN, after its first step), so distances may be a few hundredths of an Å off its own minimum, or still the last one's. One k-point can split bonds that should be equal, by as much as 6% for a soft centre in a narrow gap, and so a splitting of that size doesn't show a real distortion. A guest's move off its site may be false too. Orbitals are Kohn–Sham ones at the supercell's one k-point, which misses the band edges, and count from that functional's own valence-band top with no correction for the cell's charge, so they aren't transition levels. The nearest atoms needn't all be bonded.", "host_band_edges_on_r²SCAN's_structure_with_the_mean_potentials_aligned": {"r²SCAN": {"valence_band_top_eV": 0.0, "conduction_band_bottom_eV": 4.91}, "HSE06": {"valence_band_top_eV": -0.65, "conduction_band_bottom_eV": 4.95}}, "host_static_permittivity_in_r²SCAN_principal_values": [7.8, 7.8, 9.2], "r²SCAN": {"moments_and_shares": "within VASP's atomic spheres", "by_charge": {"+2": {"nearest_atoms_Å": {"N": [1.98, 2.14, 2.42], "Al": [2.23, 2.45]}, "largest_move_of_a_host_atom_Å": 1.21, "the_cell's_moment_μB": 1, "moment_on_the_guest_μB": 0.23, "highest_filled_orbital": {"eV": -0.02, "percent_on_the_guest": 24}, "lowest_empty_orbital": {"eV": 0.48, "percent_on_the_guest": 34}}, "+1": {"nearest_atoms_Å": {"N": [1.98, 2.1], "Al": [2.23, 2.35]}, "largest_move_of_a_host_atom_Å": 1.19, "the_cell's_moment_μB": 0, "highest_filled_orbital": {"eV": 0.17, "percent_on_the_guest": 29}, "lowest_empty_orbital": {"eV": 4.77, "percent_on_the_guest": 40}}, "0": {"nearest_atoms_Å": {"N": [2.07, 2.51, 2.56], "Al": [2.22, 2.42, 2.44]}, "largest_move_of_a_host_atom_Å": 1.13, "the_cell's_moment_μB": 1, "moment_on_the_guest_μB": 0.25, "highest_filled_orbital": {"eV": 3.01, "percent_on_the_guest": 38}, "lowest_empty_orbital": {"eV": 3.83, "percent_on_the_guest": 40}}, "-1": {"nearest_atoms_Å": {"N": [2.14], "Al": [2.2, 2.4, 2.4, 2.61, 2.62]}, "largest_move_of_a_host_atom_Å": 1.11, "the_cell's_moment_μB": 0, "highest_filled_orbital": {"eV": 2.85, "percent_on_the_guest": 37}, "lowest_empty_orbital": {"eV": 5.35, "percent_on_the_guest": 24}}}}, "HSE06": {"moments_and_shares": "Hirshfeld's and Voronoi's, in our DFT code", "by_charge": {"+3": {"nearest_atoms_Å": {"N": [2.01, 2.01, 2.1, 2.55]}, "largest_move_of_a_host_atom_Å": 2.07, "the_cell's_moment_μB": 0, "highest_filled_orbital": {"eV": 0.37, "percent_on_the_guest": 19}, "lowest_empty_orbital": {"eV": 2.7, "percent_on_the_guest": 33}}, "+1": {"nearest_atoms_Å": {"N": [1.96, 2.08], "Al": [2.24, 2.36]}, "largest_move_of_a_host_atom_Å": 1.2, "the_cell's_moment_μB": 0, "highest_filled_orbital": {"eV": 0.23, "percent_on_the_guest": 22}, "lowest_empty_orbital": {"eV": 5.74, "percent_on_the_guest": 21}}, "-1": {"nearest_atoms_Å": {"N": [2.11], "Al": [2.2, 2.41, 2.41, 2.62]}, "largest_move_of_a_host_atom_Å": 1.1, "the_cell's_moment_μB": 0, "highest_filled_orbital": {"eV": 3.12, "percent_on_the_guest": 26}, "lowest_empty_orbital": {"eV": 6.05, "percent_on_the_guest": 14}}}}, "DD-RSH-CAM": {"moments_and_shares": "Hirshfeld's and Voronoi's, in our DFT code", "by_charge": {"+4": {"nearest_atoms_Å": {"N": [2.02, 2.02, 2.11, 2.37, 2.37]}, "largest_move_of_a_host_atom_Å": 2.17, "the_cell's_moment_μB": 1, "moment_on_the_guest_μB": 0.2, "highest_filled_orbital": {"eV": 0.4, "percent_on_the_guest": 15}, "lowest_empty_orbital": {"eV": 2.66, "percent_on_the_guest": 21}}, "+3": {"nearest_atoms_Å": {"N": [2.01, 2.01, 2.1, 2.57]}, "largest_move_of_a_host_atom_Å": 2.07, "the_cell's_moment_μB": 0, "highest_filled_orbital": {"eV": 0.36, "percent_on_the_guest": 16}, "lowest_empty_orbital": {"eV": 3.7, "percent_on_the_guest": 33}}, "+2": {"nearest_atoms_Å": {"N": [1.98, 2.11, 2.37], "Al": [2.23, 2.46]}, "largest_move_of_a_host_atom_Å": 1.22, "the_cell's_moment_μB": 1, "moment_on_the_guest_μB": 0.27, "highest_filled_orbital": {"eV": -0.01, "percent_on_the_guest": 16}, "lowest_empty_orbital": {"eV": 2.33, "percent_on_the_guest": 27}}, "+1": {"nearest_atoms_Å": {"N": [1.96, 2.09], "Al": [2.23, 2.36]}, "largest_move_of_a_host_atom_Å": 1.19, "the_cell's_moment_μB": 0, "highest_filled_orbital": {"eV": 0.26, "percent_on_the_guest": 22}, "lowest_empty_orbital": {"eV": 6.78, "percent_on_the_guest": 19}}, "-1": {"nearest_atoms_Å": {"N": [2.11], "Al": [2.2, 2.41, 2.41, 2.63]}, "largest_move_of_a_host_atom_Å": 1.11, "the_cell's_moment_μB": 0, "highest_filled_orbital": {"eV": 3.4, "percent_on_the_guest": 26}, "lowest_empty_orbital": {"eV": 7.02, "percent_on_the_guest": 12}}}}}, "structure": {"host": {"relaxed_in": "r²SCAN", "relaxed_by": "our DFT code", "cell": {"a": 3.107, "c": 4.979}, "sites": [["Al", "2b", "1/3", "2/3", 0], ["N", "2b", "1/3", "2/3", 0.3816]], "starting_structure": "a measured one from the Crystallography Open Database"}, "defect_in_r²SCAN": {"supercell_vectors_Å": [[7.768, 2.691, -4.979], [-1.554, 8.072, -4.979], [7.768, 2.691, 4.979]], "the_16_nearest_atoms_from_the_guest_by_charge_Å": {"+2": [["N", 0.71, 0.1, 1.85], ["N", -0.91, 1.02, -1.64], ["Al", 0.85, 0.17, -2.05], ["N", 0.69, -1.68, -1.6], ["Al", -1.0, 1.15, 1.92], ["N", -2.42, 0.16, 1.06], ["Al", -2.5, 0.13, -0.92], ["Al", 0.71, -1.79, 1.86], ["Al", -0.87, -2.56, -0.87], ["N", -0.83, -2.56, 1.06], ["Al", -0.87, 2.82, -0.87], ["N", 2.36, 1.09, -1.68], ["Al", 2.31, 1.05, 1.78], ["N", -0.89, 2.81, 1.06], ["N", -2.41, -1.66, -1.46], ["Al", -2.39, -1.67, 1.64]], "+1": [["N", 0.44, -0.5, 1.86], ["N", -1.18, 0.44, -1.69], ["Al", 0.54, -0.61, -2.07], ["Al", -1.32, 0.48, 1.89], ["Al", -1.17, 2.24, -0.93], ["N", 2.06, 0.42, -1.71], ["N", -1.19, 2.22, 1.05], ["Al", 2.06, 0.44, 1.79], ["Al", -2.7, -0.48, -0.91], ["N", -2.74, -0.46, 1.04], ["Al", 0.43, -2.36, 1.76], ["N", 0.44, -2.4, -1.73], ["Al", 1.95, 2.14, -0.92], ["N", 1.97, 2.15, 1.02], ["N", 0.41, 3.07, -1.49], ["Al", -1.1, -3.14, -0.92]], "0": [["N", 0.67, 0.37, 1.92], ["Al", 0.66, 0.34, -2.1], ["Al", -1.02, 1.31, 1.76], ["Al", 0.65, -1.56, 1.76], ["N", -1.03, 1.33, -1.86], ["N", 0.68, -1.61, -1.87], ["Al", -0.89, -2.3, -1.0], ["Al", -2.44, 0.34, -1.01], ["N", -0.91, -2.38, 0.98], ["N", -2.53, 0.35, 0.99], ["Al", 2.25, 1.25, 1.71], ["N", 2.25, 1.26, -1.79], ["Al", -2.47, -1.47, 1.53], ["N", -2.47, -1.46, -1.59], ["Al", -0.94, 3.0, -1.0], ["N", -0.96, 3.01, 0.95]], "-1": [["N", 0.0, -0.75, 2.0], ["Al", 0.02, -0.63, -2.1], ["Al", 1.64, 0.22, 1.74], ["Al", -1.64, 0.23, 1.74], ["Al", 1.5, 1.86, -1.04], ["Al", -1.49, 1.88, -1.05], ["N", -1.77, 0.25, -2.0], ["N", 1.81, 0.24, -2.0], ["N", 1.59, 2.0, 0.97], ["N", -1.59, 2.03, 0.98], ["Al", 0.02, -2.54, 1.7], ["N", 0.03, -2.52, -1.83], ["Al", 0.02, 2.88, 1.5], ["N", 3.09, -0.68, 0.91], ["N", -3.1, -0.66, 0.92], ["N", 0.02, 2.88, -1.63]]}}}, "notes": {"on all the methods": ["Charges from +5 to −3 were calculated, in a supercell of 64 atoms whose images lie 9.6 Å apart. There, at one mean-value k-point, away from Γ, VASP relaxed 130 defect structures with PBEsol, and then, with r²SCAN, the best at each charge that the defect held. A relaxation stops, often at its first step in the second functional, once it is predicted to gain under 4 meV more in the first or 8 meV in the second (16 after its first step), and that gain is counted. One that runs out of steps may have up to 50 meV left. The size correction (after Kumagai and Oba) uses a static permittivity of 7.8 to 9.2 by axis. Of the structures in PBEsol, 84 began from random places, at charges of +4, +3, +2, +1, 0, −1 and −2, and one of these came to no usable end. Where PBEsol left other forms near the best there, the lowest few were relaxed in r²SCAN too. Last, three in PBEsol began from the best structure of a nearby charge. That stage, with its finds carried to nearby charges, lowered the first supercell's own state by 0.30 eV at +2, 0.99 eV at +1, 0.50 eV at 0 and 0.21 eV at −1. Since the first supercell's size can decide between close structures, four more of them, at charges of +2, +1 and −1, were relaxed in r²SCAN in a larger one too. No clearly lower state came of that. After all that, three more structures were supplied, since earlier runs suggested a lower state or a further stable charge. At +4 there was one that this study's own search had found and set aside, since atoms that it pushes outwards end in the far half of the first supercell. At +5 and +3 there were two that we had relaxed in PBEsol from a form that this study's own search had set aside. Each was relaxed in r²SCAN in the first supercell and, if it was sound there, in the larger one, which decides. That lowered r²SCAN's own state by 0.25 eV at +5 and 0.27 eV at +4. At +3 it gave no clearly lower state that is counted in r²SCAN. A form that had been set aside was also relaxed in PBEsol at any nearby charges that the defect held, and was supplied there only if it then seemed likely to win. At +4 one Al that has left its site ends 5.1 Å from the defect's centre in the first supercell. Such a form may be two defects that would part further in a crystal, and the size correction takes its charge as one point, so its energy is less sure than usual.", "But for what was supplied, only its likeliest places and some random ones were calculated, so a lower one may have been missed.", "A guest that takes a host atom's site, and leaves that atom between the others, can count as this defect too, but the search often misses such forms. The values aren't compared with those of the two as separate defects, which may cost less.", "Only the nearest neighbours are listed, so longer bonds may be left out.", "Every value leaves out spin–orbit coupling, which in r²SCAN hardly changes the host's gap. It is strong in the 5d shell of Au, so any level or spin that involves that shell is less sure.", "The host was relaxed with its symmetry kept. On a coarser k-mesh that both codes took, VASP's gap with the supercell's PAW files differs from our DFT code's in HSE06 by −0.013 eV (−0.2%), and in DD-RSH-CAM by −0.056 eV (−0.9%). The conduction-band bottom is set by our DFT code's gap, so depths below it from VASP's cells would change by as much against VASP's own.", "DD-RSH-CAM's share of exact exchange comes from the electronic permittivity in r²SCAN, and wasn't made self-consistent. Fitted to the screening in the random-phase approximation on r²SCAN's bands, its inverse range is 1.43 Å⁻¹.", "The search can still miss a lower structure. In 91 settled defects of a random sample, twelve further random starting structures at each charge that they held lowered the least energy at some Fermi level by over 0.1 eV in 11, in r²SCAN's first supercell. The median of those falls was 0.4 eV (17% of the gap), and the largest 1.9 eV. Counting unstable charges too, 27 of 424 states fell by over 0.1 eV. This record's values include no such further random structures.", "At a charge of +2 and −1, the stage with random starts replaced the search's earlier state, for a gain of under 0.5 eV. That earlier state may not have gone on to any larger supercell or hybrid, where it could be the lower. ", "To scale any error here, 0.1 eV is 1.8% of this crystal's gap in HSE06. The tests and other runs of ours that the methods' notes cite mostly used earlier builds of the programs."], "on r²SCAN": ["Aligned by the mean electrostatic potential, HSE06's valence-band top lies 0.65 eV below r²SCAN's, and its conduction-band bottom 0.04 eV above r²SCAN's, whose gap is 4.91 eV with the supercell's settings. Unless it is said below, a deep level stays put while those edges move, so its depth changes by that edge's shift.", "With r²SCAN, VASP also relaxed the states that are stable or nearly so in a larger supercell, of 156 atoms whose images lie 12.3 Å apart, and corrected them likewise. That changed their energies by +0.55 eV at +5, +0.22 eV at +4, +0.17 eV at +3, +0.19 eV at +2, +0.30 eV at +1, +0.34 eV at 0 and +0.43 eV at −1. The results include those changes, while the structures and the relaxation that follows a capture are the first cell's. Any other charge takes the change of the nearest one that was repeated. Counting from the valence-band top, the first cell alone gave (+2/+1) at 0.34 eV; (+1/−1) at 4.19 eV. A still larger cell might move (+2/+1) and the formation energy by up to as much again, either way.", "At a charge of +2, with one unpaired electron and 52% of the atoms' spin on one Au and one N, it has 3 N at 1.98 to 2.42 Å and 1 Al at 2.23 Å, and one Al atom has moved 1.2 Å away from it. At a charge of +1, it has 2 N at 1.98 to 2.10 Å and 2 Al at 2.23 to 2.35 Å, and one Al atom has moved 1.2 Å away from it. At a charge of 0, with one unpaired electron and 83% of the atoms' spin on one Au and three N, it has 2 N at 2.07 to 2.51 Å and 3 Al at 2.22 to 2.44 Å, and one Al atom has moved 1.1 Å away from it. At a charge of −1, it has 1 N at 2.14 Å and 3 Al at 2.20 to 2.40 Å, and one N atom has moved 1.1 Å away from it.", "At a charge of 0 the defect can capture a hole from the valence-band top, which frees 4.23 eV. The atoms then move, by 6.1 amu^½ Å in mass-weighted distance, and give 1.18 eV to phonons, so the emission peaks at 3.05 eV. Of that relaxation, 0.24 eV is the correction for the cell's size, mostly for the ions' polarisation beyond it. The motion and its forces are only those within the cell. By the forces that set off that motion, the phonons' mean energy is 67 meV. That makes the band 0.66 eV wide at half its height in the cold, and 0.72 eV at 300 K. The two states' parabolas cross 2.0 eV up, which is the classical barrier to capture without light. Any error in HSE06's gap passes into these energies. Stiff modes rule the phonons' mean energy, and far softer ones the atoms' motion, so that Huang–Rhys factor can't be trusted. This isn't the light of a transition within Au's own d or f shells, which wasn't calculated. In our tests of an earlier version of this method in GaN, emission peaks were 0.15 to 0.9 eV too low, or 4 to 26% of its gap.", "Where Au has a partly filled d or f shell, its levels are less sure, since r²SCAN misplaces such a shell.", "With the Fermi level at the valence-band top, the formation energy is 6.21 eV at a charge of +5. By these runs that charge is never stable, and in a larger cell the defect may not keep it.", "At a charge of +4 and +3, where it isn't stable, the last carriers may be the band's own, which only so small a cell holds near the defect. The size correction reaches 4.2 eV in the first supercell, so the energy at a charge of +4, +3 and +2 is less sure. The level (+2/+1) lies inside r²SCAN's own valence band, and would leave the gap if it moved with that edge to HSE06's. The charge 0 is stable by only 0.02 eV, which is within this method's error, so it may not be stable at all. HSE06 often makes so wide a gap too narrow, by a few tenths of an eV or, in the widest, by over 2 eV, so levels may lie further from one edge or both than is given, and one just inside the true gap may be missed. The edges' error also passes into the formation energies of charged states, and of those with a shallow or localised carrier.", "The chemical potentials rest on energies at 0 K in r²SCAN, by our DFT code, of the elements, the host and any competing phases, each relaxed within its symmetry and searched for lower magnetic states in small cells. Those phases were picked from lists of known and predicted crystals by earlier calculations and learned potentials' estimates, so one may have been missed. Unmeasured cells that seem to be only the host with a little of the guest weren't counted."], "on HSE06": ["Our DFT code then relaxed the perfect cell and 13 of the defect's structures in HSE06, on the same lattice. The perfect cell's atoms hardly moved. The valence-band top and the gap of 5.60 eV are HSE06's by our DFT code for the crystal's own cell, whose atoms were relaxed likewise, but on a k-mesh and with its symmetry kept. That hardly changed the gap.", "At each structure's end our DFT code searched for a lower electronic state, with the net spin free. The atoms were held in that search, so it can miss a state that is lower only once they have moved. For the states that count it found none more than 0.03 eV lower.", "At a charge of +4 the defect was also relaxed from the structure and spin that it has in DD-RSH-CAM, which gave a lower state than it had until then. Last, this hybrid relaxed the defect straight from each supplied structure. At +5, +4 and +3 that gave the state that counts, whose gain on relaxing is from there.", "With r²SCAN, VASP also relaxed the states that are stable or nearly so in a larger supercell, of 156 atoms whose images lie 12.3 Å apart, and corrected them likewise. That changed their energies by +0.55 eV at +5, +0.22 eV at +4, +0.17 eV at +3, +0.19 eV at +2, +0.30 eV at +1, +0.34 eV at 0 and +0.43 eV at −1. HSE06 wasn't run in that cell, and its energies at those charges are given the same changes. A still larger cell might move a level by up to as much again, either way. Any other charge takes the change of the nearest one that was repeated. But the hybrid's state takes +0.23 eV at +3 instead, which is r²SCAN's change for another of its structures or spins.", "As the Fermi level rises through the gap, the defect's charge goes from +3 to +1, then −1. (+3/+1) lies 0.19 eV above the valence-band top and 5.41 eV below the conduction-band bottom. It takes more than one electron at once, but there the charge +2 lies 0.00 eV higher, so near that a negative U isn't shown. (+1/−1) lies 4.26 eV above the valence-band top and 1.34 eV below the conduction-band bottom. It takes more than one electron at once, but there the charge 0 lies 0.06 eV higher, so near that a negative U isn't shown.", "Counting from the valence-band top, the study from r²SCAN's energies, in the same gap, has (+2/+1) at 0.45 eV; (+1/0) at 4.23 eV; (0/−1) at 4.27 eV.", "At a charge of +3, it has 3 N at 2.01 to 2.10 Å, and one Al atom has moved 2.1 Å away from it. At a charge of +1, it has 2 N at 1.96 to 2.08 Å and 2 Al at 2.24 to 2.36 Å, and one Al atom has moved 1.2 Å away from it. At a charge of −1, it has 1 N at 2.11 Å and 3 Al at 2.20 to 2.41 Å, and one N atom has moved 1.1 Å away from it.", "At a charge of −3 it can rearrange, but the best such structure that was found misses being stable by 0.62 eV where it comes nearest: it has 3 N at 2.23 to 2.71 Å and 5 Al at 2.31 to 2.53 Å, and 2 N atoms have moved 0.9 to 1.0 Å off their sites.", "The defect's own relaxation in HSE06 gained 0.16 eV at +5, 0.07 eV at +4, 0.02 eV at +3, 0.03 eV at +2, 0.01 eV at +1, 0.01 eV at 0, 0.01 eV at −1, 0.02 eV at −2 and 0.02 eV at −3.", "The following capture's numbers are only for information, and aren't settled, since one of its two states isn't counted as stable. At a charge of −1 the defect can capture a hole from the valence-band top, which frees 4.20 eV. The atoms then move, by 1.7 amu^½ Å in mass-weighted distance, and give 0.88 eV to phonons, so the emission peaks at 3.32 eV. Of that relaxation, 0.24 eV is the correction for the cell's size, mostly for the ions' polarisation beyond it. The motion and its forces are only those within the cell. By the forces that set off that motion, the phonons' mean energy is 78 meV, and so the Huang–Rhys factor is 11. That makes the band 0.62 eV wide at half its height in the cold, and 0.65 eV at 300 K. The two states' parabolas cross 3.1 eV up, which is the classical barrier to capture without light. Any error in HSE06's gap passes into these energies. This capture is at the level (0/−1), 4.20 eV above the valence-band top and 1.40 eV below the conduction-band bottom. That isn't among the levels above, since the state at a charge of 0 misses being stable by 0.06 eV where it comes nearest. In that state, with one unpaired electron and 67% of the atoms' spin on one Au and three N, it has 2 N at 2.06 to 2.50 Å and 3 Al at 2.23 to 2.45 Å, and one Al atom has moved 1.1 Å away from it.", "Where Au has a partly filled d or f shell, its levels are less sure, since its starting structures and spins come mostly from semilocal functionals, and a hybrid too can misplace such a shell. That near the valence-band top, and at so high a charge, (+3/+1) may not lie in the gap at all, given the error of the correction for the cell's size.", "HSE06 often makes so wide a gap too narrow, by a few tenths of an eV or, in the widest, by over 2 eV, so levels may lie further from one edge or both than is given, and one just inside the true gap may be missed.", "At a charge of +3 it has pushed one Al so far that it may have taken that atom's site, and left that atom as the interstitial. The two may then cost less apart."], "on DD-RSH-CAM": ["Our DFT code then relaxed the perfect cell and 13 of the defect's structures in DD-RSH-CAM, on the same lattice. The perfect cell's atoms hardly moved. The valence-band top and the gap of 6.40 eV are DD-RSH-CAM's by our DFT code for the crystal's own cell, whose atoms were relaxed likewise, but on a k-mesh and with its symmetry kept. That hardly changed the gap. DD-RSH-CAM's share of exact exchange falls from 100% at short range to 24% at long range, which is the inverse of the crystal's electronic permittivity, and is half way between at 0.3 Å.", "At each structure's end our DFT code searched for a lower electronic state, with the net spin free. The atoms were held in that search, so it can miss a state that is lower only once they have moved. For the states that count it found none more than 0.03 eV lower.", "Last, this hybrid relaxed the defect straight from each supplied structure. At +5, +4 and +3 that gave the state that counts, whose gain on relaxing is from there.", "With r²SCAN, VASP also relaxed the states that are stable or nearly so in a larger supercell, of 156 atoms whose images lie 12.3 Å apart, and corrected them likewise. That changed their energies by +0.55 eV at +5, +0.22 eV at +4, +0.17 eV at +3, +0.19 eV at +2, +0.30 eV at +1, +0.34 eV at 0 and +0.43 eV at −1. DD-RSH-CAM wasn't run in that cell, and its energies at those charges are given the same changes. A still larger cell might move a level by up to as much again, either way. Any other charge takes the change of the nearest one that was repeated. But the hybrid's state takes +0.23 eV at +3 instead, which is r²SCAN's change for another of its structures or spins.", "As the Fermi level rises through the gap, the defect's charge goes from +4 to +3, then +2, then +1, then −1. (+4/+3) lies 0.13 eV above the valence-band top and 6.26 eV below the conduction-band bottom. (+3/+2) lies 0.67 eV above the valence-band top and 5.73 eV below the conduction-band bottom. (+2/+1) lies 0.68 eV above the valence-band top and 5.72 eV below the conduction-band bottom. (+1/−1) lies 4.95 eV above the valence-band top and 1.45 eV below the conduction-band bottom. It takes more than one electron at once, but there the charge 0 lies 0.03 eV higher, so near that a negative U isn't shown.", "Counting from the valence-band top, the study from r²SCAN's energies, in HSE06's gap of 5.6 eV, has (+2/+1) at 0.45 eV; (+1/0) at 4.23 eV; (0/−1) at 4.27 eV. That puts (+2/+1) 5.15 eV, (+1/0) 1.37 eV and (0/−1) 1.32 eV below HSE06's conduction-band bottom.", "At a charge of +3, it has 3 N at 2.01 to 2.10 Å, and one Al atom has moved 2.1 Å away from it. At a charge of +4, with one unpaired electron and 67% of the atoms' spin on one N and one Au, it has 5 N at 2.02 to 2.37 Å, and 2 Al atoms have moved 1.7 to 2.2 Å away from it. At a charge of +2, with one unpaired electron and 56% of the atoms' spin on one N and one Au, it has 3 N at 1.98 to 2.37 Å and 1 Al at 2.23 Å, and one Al atom has moved 1.2 Å away from it. At a charge of +1, it has 2 N at 1.96 to 2.09 Å and 2 Al at 2.23 to 2.36 Å, and one Al atom has moved 1.2 Å away from it. At a charge of −1, it has 1 N at 2.11 Å and 3 Al at 2.20 to 2.41 Å, and one N atom has moved 1.1 Å away from it.", "At a charge of −3 it can rearrange, but the best such structure that was found misses being stable by 0.32 eV where it comes nearest: it has 3 N at 2.24 to 2.71 Å and 5 Al at 2.31 to 2.54 Å, and 2 N atoms have moved 0.9 to 1.0 Å off their sites.", "The defect's own relaxation in DD-RSH-CAM gained 0.27 eV at +5, 0.13 eV at +4, 0.04 eV at +3, 0.03 eV at +2, 0.02 eV at +1, 0.02 eV at 0, 0.02 eV at −1, 0.03 eV at −2 and 0.03 eV at −3.", "The following capture's numbers are only for information, and aren't settled, since one of its two states isn't counted as stable. At a charge of −1 the defect can capture a hole from the valence-band top, which frees 4.92 eV. The atoms then move, by 1.7 amu^½ Å in mass-weighted distance, and give 0.90 eV to phonons, so the emission peaks at 4.02 eV. Of that relaxation, 0.24 eV is the correction for the cell's size, mostly for the ions' polarisation beyond it. The motion and its forces are only those within the cell. By the forces that set off that motion, the phonons' mean energy is 79 meV, and so the Huang–Rhys factor is 11. That makes the band 0.63 eV wide at half its height in the cold, and 0.66 eV at 300 K. The two states' parabolas cross 4.5 eV up, which is the classical barrier to capture without light. Any error in DD-RSH-CAM's gap passes into these energies. This capture is at the level (0/−1), 4.92 eV above the valence-band top and 1.48 eV below the conduction-band bottom. That isn't among the levels above, since the state at a charge of 0 misses being stable by 0.03 eV where it comes nearest. In that state, with one unpaired electron and 68% of the atoms' spin on one Au and three N, it has 2 N at 2.07 to 2.50 Å and 3 Al at 2.22 to 2.45 Å, and one Al atom has moved 1.1 Å away from it.", "Where Au has a partly filled d or f shell, its levels are less sure, since its starting structures and spins come mostly from semilocal functionals, and a hybrid too can misplace such a shell. That near the valence-band top, and at so high a charge, (+4/+3) may not lie in the gap at all, given the error of the correction for the cell's size.", "The charge +2 is stable by only 0.01 eV, which is within this method's error, so it may not be stable at all.", "The search can miss holes that are trapped on separate anions, and the hybrid was given a further start for them only where its notes say so, on one choice of atoms. So a state with several holes may lie lower than any here, by some tenths of an eV or more, which would move or add levels on the valence band's side.", "At a charge of +4 it has in effect taken one Al's site in the first supercell, so the atom without a site is the host's.", "At a charge of +3 it has pushed one Al so far that it may have taken that atom's site, and left that atom as the interstitial. The two may then cost less apart."]}, "run_times": ["HSE06 single point, with a search for lower states, in our DFT code (64 atoms): 76 s on 8 vCPUs (AMD EPYC).", "HSE06 relaxation, with a search for lower states, in our DFT code, 9 runs (64 to 65 atoms): 37 to 840 s each on 8 vCPUs (AMD EPYC, Intel Xeon).", "HSE06 band edges of the host in our DFT code, 2 runs (4 atoms): 5 to 7 s each on 16 vCPUs (AMD EPYC, Intel Xeon).", "HSE06 relaxation of the host's own cell in our DFT code (4 atoms): 16 s on 8 vCPUs (Intel Xeon).", "HSE06 relaxation, with a search for lower states, in our DFT code, 7 runs (65 atoms): 11 to 28 s each on one H200.", "DD-RSH-CAM single point, with a search for lower states, in our DFT code (64 atoms): 127 s on 8 vCPUs (AMD EPYC).", "DD-RSH-CAM relaxation, with a search for lower states, in our DFT code, 7 runs (64 to 65 atoms): 60 to 1,208 s each on 8 vCPUs (AMD EPYC, Intel Xeon).", "DD-RSH-CAM band edges of the host in our DFT code (4 atoms): 6 s on 16 vCPUs (AMD EPYC).", "DD-RSH-CAM relaxation of the host's own cell in our DFT code (4 atoms): 20 s on 8 vCPUs (Intel Xeon).", "DD-RSH-CAM relaxation, with a search for lower states, in our DFT code, 9 runs (65 atoms): 19 to 47 s each on one H200.", "HSE06 single point, with a search for lower states, in our DFT code (65 atoms): 14 s on one H200.", "DD-RSH-CAM single point, with a search for lower states, in our DFT code (65 atoms): 20 s on one H200.", "HSE06 single point of a reference in our DFT code (1 atoms): 36 s on 8 vCPUs (AMD EPYC).", "r²SCAN single point, with a search for lower states, in our DFT code, 5 runs (64 to 65 atoms): 28 to 106 s each on 8 vCPUs (AMD EPYC, Intel Xeon).", "r²SCAN single point of a reference in our DFT code (1 atoms): 6 s on 8 vCPUs (Intel Xeon).", "G₀W₀ of the host in our DFT code (4 atoms): 4 s on 16 vCPUs (AMD EPYC).", "G₀W₀ of a doped supercell in our DFT code, 2 runs (65 atoms): 57 to 67 s each on 16 vCPUs (AMD EPYC)."]}